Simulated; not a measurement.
{"formula": "YZnGe", "space_group": "P-6m2", "property": "electric field gradients and quadrupole couplings", "method": {"name": "r²SCAN", "program": "dft", "known_error": "In our tests on 74 crystals, 83 quadrupole couplings of various elements lay typically 10% from the measured ones, and within 25% four times in five, though small ones can be far off."}, "notes": ["The gradients are for atoms at rest. Vzz is the tensor's principal value of largest size. A coupling is the size of eQVzz/h, for the isotope's tabulated quadrupole moment Q (Stone, IAEA, INDC(NDS)-0833, 2021)."], "caution": "Some of these results are doubtful; see the notes after them.", "values": {"sites": {"Y": {"Vzz_1e21_V_per_m2": 1.67, "asymmetry": 0.0}, "Zn": {"Vzz_1e21_V_per_m2": 1.52, "asymmetry": 0.0, "Vzz_axis": "along c", "isotope": "67Zn", "quadrupole_coupling_size_MHz": 4.48, "highest_NQR_line_MHz": 1.34}, "Ge": {"Vzz_1e21_V_per_m2": -1.57, "asymmetry": 0.0, "isotope": "73Ge", "quadrupole_coupling_size_MHz": 7.45, "highest_NQR_line_MHz": 1.24}}}, "structure": {"cell": {"a": 4.143, "c": 4.085}, "sites": [["Y", "1a", 0, 0, 0], ["Zn", "1d", "1/3", "2/3", 0.5], ["Ge", "1f", "2/3", "1/3", 0.5]], "relaxed_in": "r²SCAN", "starting_structure": "a calculated one from the Alexandria database"}, "ground_state": {"method": "r²SCAN", "program": "dft", "energy_above_hull_meV_per_atom": 25, "magnetic_order": "none"}, "notes_on_the_results": {"notes": ["At Y and Ge, a coarser mesh of k-points may change the gradient by up to a quarter, or by 0.04 × 10²¹ V/m² where it is small.", "The remaining notes are on the crystal's structure and ground state.", "The crystal lies 25 meV per atom above another structure of this formula, one from the Materials Project in space group P6_3/mmc."]}, "run_times": {"this_property": ["r²SCAN single point with electric field gradients (3 atoms, 27×27×27 k-mesh): 15 s on 16 vCPUs (AMD EPYC).", "r²SCAN single point with electric field gradients (3 atoms, 20×20×20 k-mesh): 29 s on 4 vCPUs (AMD EPYC).", "Together these used 5.9 vCPU-minutes."]}}